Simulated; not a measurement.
{"formula": "CsNaHgF6", "space_group": "P312", "property": "Bader charges", "method": {"name": "r²SCAN, with Bader's analysis of the density", "program": "our DFT code", "known_error": "In our tests on over 100 crystals, our DFT code's and VASP's mean charges of an element differed by 0.01 e in the median, and by about 0.3 e at most, in perchlorates, where our DFT code's match a calculation with all the electrons."}, "notes": ["A Bader charge is not an oxidation state: in a salt it's usually smaller, and in an alloy it also counts how the atoms share the space.", "Our own script averages the atoms' charges, and gives any maximum of the density on a bond between two like atoms of a non-metal or metalloid to those atoms.", "The values leave out spin–orbit coupling.", "The remaining notes are on the crystal's structure and ground state.", "The gap of a halide in r²SCAN is typically 25 to 35% too narrow, by our tests.", "r²SCAN can choose the wrong magnetic order, or give one to a crystal that really has none."], "caution": "The crystal's structure or ground state is in some doubt; see the notes after the results.", "structure": {"cell": {"a": 5.86, "c": 6.39}, "sites": [["Cs", "1a", 0, 0, 0], ["Na", "1d", "1/3", "2/3", 0.5], ["Hg", "1f", "2/3", "1/3", 0.5], ["F", "6l", 0.3864, 0.0285, 0.6832]], "relaxed_in": "r²SCAN", "starting_structure": "a calculated one from the Alexandria database"}, "values": {"mean_charges_e": {"Cs": 0.96, "Na": 0.91, "Hg": 1.8, "F": -0.61}, "mean_basin_volumes_Å3": {"Cs": 37.5, "Na": 8.3, "Hg": 14.3, "F": 17.9}}, "ground_state": {"method": "r²SCAN", "program": "our DFT code", "energy_above_hull_meV_per_atom": 24, "magnetic_order": "antiferromagnetic", "kind_of_order_is_decided_in_this_method": false}, "notes_on_the_results": {"notes": ["The basins leave out 12% of the cell, where the density is under 0.001 electrons per bohr³.", "The remaining notes are on the crystal's structure and ground state.", "The magnetic order is undecided, since the lowest states are too close to rank with confidence.", "The gap depends on the order: in r²SCAN and on the same k-points, another state, with a net moment of 2.0 μB per formula unit, has a gap that is 0.08 eV narrower."]}, "run_times": {"this_property": ["Our DFT code, r²SCAN single point with Bader charges (18 atoms, 147 k-points, spin-polarised): 24 s on 16 vCPUs (Intel Xeon)."]}}